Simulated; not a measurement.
{"formula": "Li6WN4", "space_group": "P4_2/nmc", "property": "dielectric response", "method": {"name": "r²SCAN perturbation theory, at 0 K", "program": "dft", "known_error": "In our tests against measurements, in r²SCAN, electronic permittivities under 5, in transition metals' compounds, were typically 10% off (4 crystals), and static ones under 20 were 4% off (85, mostly measured at room temperature)."}, "notes": ["The indices and the reflectance, at normal incidence, hold well below the gap and above the vibrations, and the polarisability is by Clausius and Mossotti's relation. A single permittivity is a mean over directions, and the single index and the reflectance follow from the mean electronic permittivity. The principal indices are listed lowest first, and the birefringence is their spread.", "Tensors have x along a and y in the plane of a and b, and a Born tensor is that of the atom at its site's listed position, with a row for each direction of the field. An element's sites are numbered in the structure's order.", "The listed frequencies are harmonic, at Γ and transverse, with each degenerate set given once. Stability away from Γ wasn't calculated.", "The values leave out spin–orbit coupling.", "The remaining notes are on the crystal's structure and ground state.", "The gap in r²SCAN is typically 20 to 30% too narrow, by our tests."], "structure": {"origin_choice": 2, "cell": {"a": 6.645, "c": 4.889}, "sites": [["Li", "4d", 0.25, 0.25, 0.1701], ["Li", "8f", 0.537, 0.463, 0.25], ["W", "2a", 0.75, 0.25, 0.75], ["N", "8g", 0.25, 0.5087, 0.4499]], "relaxed_in": "r²SCAN", "starting_structure": "a calculated one from the Materials Project"}, "values": {"static_permittivity": 9.15, "electronic_permittivity": 4.46, "ionic_permittivity": 4.69, "refractive_index": 2.11, "principal_refractive_indices": [2.015, 2.159, 2.159], "birefringence": 0.145, "reflectance_below_the_gap": 0.128, "electronic_polarisability_Å3_per_formula_unit": 13.8, "static_permittivity_tensor": [[10.0, 0, 0], [0, 10.0, 0], [0, 0, 7.46]], "electronic_permittivity_tensor": [[4.66, 0, 0], [0, 4.66, 0], [0, 0, 4.06]], "born_charges_e": [{"site": "Li1", "mean": 1.18, "tensor": [[1.33, 0, 0], [0, 1.32, 0], [0, 0, 0.9]]}, {"site": "Li2", "mean": 0.89, "tensor": [[0.86, -0.4, 0], [-0.4, 0.86, 0], [0.21, 0.21, 0.95]]}, {"site": "W", "mean": 2.92, "tensor": [[3.31, 0, 0], [0, 3.31, 0], [0, 0, 2.14]]}, {"site": "N", "mean": -2.21, "tensor": [[-1.56, 0, 0], [0, -3.15, 1.05], [0, 0.73, -1.93]]}], "infrared_active_frequencies_cm-1": [241, 262, 278, 309, 338, 374, 383, 460, 485, 555, 600, 748, 832], "permittivity_that_each_adds": [0.74, 0.12, 0.01, 0.09, 0.01, 0.3, 0.13, 1.51, 0.19, 0.47, 0.29, 0.69, 0.16], "other_optical_frequencies_cm-1": [140, 140, 264, 267, 271, 300, 310, 352, 366, 380, 382, 388, 397, 408, 421, 429, 441, 455, 466, 493, 498, 513, 519, 530, 534, 549, 551, 564, 598, 757, 774, 908, 918], "highest_polar_longitudinal_frequency_cm-1": 897}, "ground_state": {"method": "r²SCAN", "program": "dft", "energy_above_hull_meV_per_atom": 0, "magnetic_order": "none"}, "notes_on_the_results": {"notes": ["Of the 4.69 that the ions add to the mean permittivity, 1.51 comes from the vibration at 460 cm⁻¹ (kinetic energy 82% Li and 17% N), 0.74 from that at 241 cm⁻¹ (72% Li and 25% N) and 0.69 from that at 748 cm⁻¹ (86% N). The polar vibrations' mean frequency, weighted by what each adds and taken over inverse squares, is 393 cm⁻¹.", "The lowest optical vibration's kinetic energy is 80% W and 16% N, and the highest one's 97% N.", "The structure's symmetry forbids piezoelectricity."]}, "run_times": {"this_property": ["r²SCAN DFPT Γ-point phonons, permittivity and Born charges with their ground state (22 atoms, 48 k-points, further k-points of its own for the field's response): 30 s on 16 vCPUs (AMD EPYC)."]}}